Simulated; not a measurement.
{"formula": "Y2ScTe3", "space_group": "Immm", "property": "optical response and colour of a metal", "method": {"name": "r²SCAN+rVV10", "program": "dft", "known_error": "In our tests on 21 metals, its reflectance near 633 nm missed the measured one by 4 percentage points in the median, but by 19 to 28 in copper, TiN and AuAl₂, and in an earlier test by 38 in VN."}, "notes": ["The spectrum is that of independent particles, without local fields or spin–orbit coupling. The free electrons' damping isn't calculated, but taken as 0.1 eV. The transitions between bands are smeared by 0.1 eV, and their lifetimes, which would smooth peaks and dips, are left out.", "A reflectance is a flat surface's at normal incidence, and the colour is that of its mirror reflection in daylight. They and ε are means over polarisations. The film is free-standing and has that mean ε, and the sunlight is AM1.5G. The sphere is far smaller than the wavelength, and a value for a range is a mean over photon energy. The dip is the lowest clear local minimum from 390 to 750 nm, and its place is only rough.", "The lowest plasmon is taken as the first energy at which ε₁ rises through zero with an ε₂ under 2, or under 5 if that zero is sharp. The strongest peak of energy loss can lie far higher. Over 8 eV ε₁ often grazes zero, so the plasmon can be many eV wide, and another zero could have counted. Its energy hasn't been tested against measurement."], "values": {"unscreened_plasma_energy_of_free_electrons_eV": 4.8, "least_unscreened_plasma_energy_over_polarisations_eV": 4.08, "polarisation_of_plasmon_and_onset": "along b", "lowest_plasmon_eV": 16.17, "interband_onset_eV": null, "reflectance_percent": {"450 nm": 17, "550 nm": 15, "633 nm": 45, "650 nm": 49}, "permittivity_at_633_nm": {"ε1": -2.0, "ε2": 2.9}, "dip_in_reflectance": {"wavelength_nm": 510, "reflectance_percent": 10}, "interband_ε2": {"0.5 eV": 32, "0.75 eV": 7.7, "1 eV": 4.6, "1.25 eV": 4.1, "1.5 eV": 4.4, "2 eV": 2.4, "3 eV": 3.4, "5 eV": 9.0}, "plasmonic_quality_−ε1/ε2_at_633_nm": 0.71, "colour_CIELAB": {"L*": 52, "a*": 33, "b*": 10, "C*": 34}, "sunlight_absorbed_by_an_opaque_piece_percent": 46, "daylight_through_a_10_nm_film_percent": 79, "width_of_hyperbolic_range_eV": 0.0, "absorption_of_a_small_sphere_in_water_um2_per_um3": {"400 to 700 nm": 25, "700 to 1350 nm": 16}, "mean_interband_ε2_from_800_to_2500_nm": 7.4}, "structure": {"cell": {"a": 4.283, "b": 6.046, "c": 12.843}, "sites": [["Y", "4i", 0, 0, 0.3261], ["Sc", "2a", 0, 0, 0], ["Te", "2d", 0.5, 0, 0.5], ["Te", "4j", 0.5, 0, 0.1569]], "relaxed_in": "r²SCAN+rVV10", "starting_structure": "a calculated one from the Alexandria database"}, "ground_state": {"method": "r²SCAN+rVV10", "program": "dft", "energy_above_hull_meV_per_atom": 56, "magnetic_order": "none"}, "notes_on_the_results": {"notes": ["The free electrons' plasma energy is 4.80 eV (4.9 along a, 5.4 along b and 4.1 along c). The plasmon is given for light polarised along b, where the crystal conducts best. That polarisation's ε₁ first rises through zero at 2.23 eV, but with an ε₂ of 2.3 that is too damped to count as a plasmon. With such a loss a zero counts only if its width is under a fifth of its energy, and this one's width is 0.57 eV. The lowest zero that is sharp, or has little loss, is the plasmon at 16.17 eV.", "Up to 8 eV, the mean ε₂ of the transitions between bands has a local peak of 9.0 at 5.0 eV. For light polarised along b, the ε₂ of the transitions between bands is already over 1 at 0.3 eV, the lowest energy that is looked at, so no onset is given. A clear window, in which it stays under 1 just above the plasmon, is looked for only where the plasmon lies under 5 eV.", "At 633 nm, depending on the polarisation, it reflects 44% along a, 47% along b and 44% along c, a contrast of 3 points.", "Between 0.5 and 5 eV, a small sphere of it in water absorbs with its most prominent peak at 1.89 eV, where its cross-section for each volume is 60 μm² per μm³ and ε is −2.6 + 2.8i for the polarisation that absorbs most. The sphere's plasmon needs ε₁ near −3.5 and a small ε₂.", "From 6.21 eV to 6.39 eV, ε₁ is negative for one polarisation and positive for another, and that is the widest of several such stretches. But to count as hyperbolic it has to be larger in size than ε₂ in both, and no such range is 0.05 eV wide. Within that stretch it comes nearest at 6.32 eV, where ε is 0.50 + 8.7i along a, −0.35 + 8.8i along b and −0.55 + 9.0i along c."]}, "run_times": {"this_property": ["r²SCAN+rVV10 single point with independent-particle optics (6 atoms, 360 k-points, 180-point k-mesh for the optics, 104 bands, k·p interpolation between the k-points): 61 s on 4 vCPUs (AMD EPYC)."]}}